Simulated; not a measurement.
{"material": "amorphous SiO₂/largely crystalline HfO₂ with an oxide layer of Ca", "family": "dipole layers between amorphous silica and largely crystalline hafnia", "design": {"dopant": "Ca", "codopant": null, "share": 50}, "added_cations_1e14_per_cm2": {"Ca": 7.26}, "method": "Learned potentials made this structure. NEP89 quenched the two films, and PET-MAD relaxed them, and then, with every mass set to 25 u, melted the middle of the stack at 5000 K, held it at 3200 K for 4.5 ps, cooled it to 1400 K in 9 ps and then to 100 K, and relaxed it. r²SCAN at 500 eV (PAW, Γ point, dipole correction) then relaxed it for up to 12 steps, towards 0.12 eV/Å. Atoms tagged 0 stayed where the potentials put them, and those tagged 2 moved as one body. The undoped stacks' and crystalline oxides' values were calculated beforehand in the DFT code, with the same PAW files. A threshold shift is the vacuum step of a blank, which is the same stack with a layer of HfO₂, less this stack's.", "check_against_measurements": "This method missed its check: for six elements, differences between mean shifts were 0.32 V off, where 0.25 was allowed and predicting no change gives 0.44. That supports a large change's direction, and not its size. The other quantities are unchecked. No measured shift was compared for Ca.", "limits": "There is no silicon channel, gate metal or fixed charge, and the layer was put at the interface by hand. The potentials have no explicit long-range electrostatics. PET-MAD's energies favour large dipoles more than r²SCAN's do, so it probably exaggerates differences between layers. The slab's free faces can set its gap. The melt's height is fixed by an assumed volume for each oxide, which the added thickness mostly repeats.", "note": "This is one small glass. Its step scatters from glass to glass by 0.6 to 1.2 V, depending on the layer, so only the mean of many is a prediction. A state's shares are as the DFT code divides it among the atoms, and another division would give other shares.", "zero_of_the_shifts": "The blank only adds HfO₂ to HfO₂, which should shift nothing, yet its vacuum step lies 0.26 ± 0.05 V from that of the stack with no layer, for an unknown cause. So the zero of these shifts is unsure by about that much, and those from the blank were mostly more negative than the measured ones.", "threshold_shift_of_all_cells_V": {"mean": -0.842, "standard_error": 0.079, "cells": 128, "mean_from_the_stack_with_no_layer": -0.578}, "r2SCAN": {"vacuum_step_hafnia_less_silica_eV": 0.044, "slab_gap_eV": 3.833, "highest_filled_state_shares": {"O": 0.96, "Si": 0.0, "Hf": 0.04, "Ca": 0.0}, "lowest_empty_state_shares": {"O": 0.63, "Si": 0.17, "Hf": 0.05, "Ca": 0.15}, "threshold_shift_V": -1.902, "largest_force_left_eV_per_angstrom": 0.075, "dopants": {"Ca": {"effective_coordination_number": 5.13, "oxygen_bond_angstrom": 2.38, "share_of_its_oxygens_on_Si": 0.3, "share_of_its_oxygens_on_Hf": 0.79}}, "Si_O_Si_bridges": 44, "oxygens_on_one_Si": 8, "O_O_bonds": 0}, "structure_from_the_learned_potentials": {"cell_angstrom": [10.5, 10.5, 29.0], "elements": "O O Si O Si O O O O O Si Si O O O O O O O Si O O Si O O O O O Si O O O O Si O Si O Si O O Si O O O Si O O O Si O Si Si Si Si Si O O O O O O O O O Si Si Si Si O Si O Si Hf O O O Hf Hf O O O O O O Hf Hf O O O O O O O O O O O O O O O Hf Hf O O Hf Hf O O Hf Hf O O O Hf O O Hf Hf Hf O Hf O O O O O Hf O O Hf Hf O Hf O O O O Hf Hf O O Hf Hf Ca O Ca Ca Ca O O O Ca Ca Ca Ca O O O O", "tags": "0001001101111000001110110011010100000101011001001011111111001111100000001122122121212221211112212222221121111222212211221121211222112111121211121111111111111111", "positions_angstrom": [[3.497, 2.172, 6.507], [4.709, 10.22, 8.834], [0.591, 2.062, 8.869], [7.522, 2.611, 9.591], [2.102, 1.363, 6.517], [1.678, 7.81, 5.409], [0.602, 1.84, 10.503], [3.484, 3.492, 11.385], [9.574, 1.588, 8.525], [8.736, 0.602, 10.784], [7.061, 4.088, 9.929], [10.203, 6.544, 12.601], [6.011, 4.153, 11.154], [1.025, 2.388, 5.852], [9.637, 4.157, 6.6], [4.038, 8.484, 6.061], [7.383, 0.137, 8.476], [5.687, 0.768, 6.667], [4.951, 8.296, 10.904], [4.523, 4.691, 11.669], [10.299, 6.559, 10.843], [10.448, 8.305, 9.142], [4.63, 1.008, 9.842], [8.304, 5.001, 10.446], [1.365, 6.654, 7.79], [8.922, 6.267, 8.22], [8.335, 7.849, 10.293], [2.389, 7.871, 10.082], [2.509, 8.99, 6.167], [0.342, 9.718, 11.117], [2.26, 10.498, 5.642], [3.27, 1.04, 10.769], [4.19, 7.248, 8.438], [8.236, 1.189, 9.344], [9.948, 6.637, 5.874], [6.011, 10.142, 7.808], [7.526, 5.428, 6.18], [3.959, 7.351, 10.042], [5.747, 3.474, 6.582], [3.842, 8.031, 13.24], [4.978, 2.168, 7.121], [1.188, 6.678, 13.157], [8.952, 5.722, 13.082], [4.911, 2.234, 8.764], [9.001, 5.64, 6.729], [6.464, 7.351, 12.99], [5.216, 6.1, 6.542], [1.629, 1.094, 8.065], [0.978, 1.396, 14.063], [0.963, 3.523, 8.229], [5.259, 8.346, 12.546], [8.889, 6.37, 9.821], [5.897, 0.946, 12.591], [3.237, 2.068, 12.087], [9.865, 8.383, 10.736], [4.043, 5.878, 10.692], [4.705, 4.962, 13.224], [1.929, 2.212, 13.001], [6.573, 4.87, 8.635], [2.074, 9.091, 7.72], [5.879, 9.841, 12.912], [5.836, 1.035, 10.934], [10.271, 0.955, 12.973], [1.832, 0.084, 14.535], [10.25, 0.734, 11.374], [6.244, 4.941, 7.028], [4.938, 7.596, 7.07], [1.471, 7.997, 8.715], [6.199, 8.6, 7.342], [1.042, 6.544, 6.191], [1.518, 5.007, 5.907], [0.704, 3.779, 6.626], [9.43, 0.952, 18.889], [5.431, 2.597, 18.927], [6.323, 6.516, 21.776], [9.823, 3.993, 21.586], [6.528, 4.17, 19.491], [8.073, 5.401, 22.068], [8.068, 9.28, 23.522], [9.859, 4.837, 17.436], [6.323, 3.992, 21.584], [6.363, 9.208, 17.9], [2.822, 6.516, 21.777], [2.565, 0.102, 17.819], [4.572, 5.402, 22.068], [1.071, 0.153, 22.054], [8.076, 6.841, 23.588], [0.342, 2.527, 18.552], [9.822, 1.273, 21.768], [5.153, 1.053, 16.834], [7.877, 0.248, 19.921], [0.196, 2.216, 15.219], [7.71, 4.095, 15.406], [4.57, 9.281, 23.526], [4.572, 6.84, 23.591], [1.02, 5.328, 19.908], [6.32, 9.244, 21.572], [4.571, 4.027, 23.537], [9.823, 6.518, 21.766], [4.57, 1.585, 23.582], [9.823, 9.247, 21.57], [6.323, 7.991, 23.158], [5.055, 7.734, 17.102], [4.429, 0.132, 19.818], [2.822, 9.242, 21.572], [8.07, 5.633, 16.615], [9.836, 4.199, 19.385], [3.979, 8.906, 16.016], [8.261, 2.869, 19.265], [1.071, 5.401, 22.067], [9.823, 7.989, 23.153], [1.073, 4.027, 23.539], [1.072, 1.585, 23.585], [4.628, 5.233, 19.914], [2.822, 7.99, 23.159], [2.821, 1.268, 21.766], [8.764, 7.307, 17.872], [3.012, 5.933, 18.923], [9.822, 2.734, 23.166], [6.322, 2.734, 23.164], [6.806, 7.324, 15.892], [8.037, 7.882, 14.159], [8.071, 4.027, 23.54], [2.651, 4.018, 18.147], [2.82, 3.992, 21.583], [4.108, 7.84, 18.906], [1.533, 5.163, 15.758], [4.57, 0.152, 22.052], [1.067, 6.84, 23.588], [6.322, 1.268, 21.77], [6.097, 0.66, 18.669], [1.253, 3.498, 16.662], [8.072, 1.585, 23.586], [2.705, 9.325, 19.365], [6.469, 5.101, 17.728], [8.013, 0.827, 17.388], [1.128, 0.11, 19.986], [1.071, 9.28, 23.524], [3.414, 0.385, 16.126], [8.072, 0.155, 22.053], [8.249, 9.616, 15.085], [9.287, 6.968, 15.355], [8.181, 9.085, 17.057], [2.822, 2.734, 23.162], [7.109, 4.426, 13.318], [2.813, 2.388, 16.011], [9.913, 7.888, 19.71], [3.106, 6.084, 14.4], [1.859, 8.884, 12.88], [8.214, 5.361, 19.965], [3.869, 6.083, 16.988], [7.018, 1.84, 13.281], [2.654, 2.132, 19.539], [8.255, 1.721, 15.219], [4.638, 3.541, 16.94], [0.485, 6.896, 16.785], [1.588, 7.662, 18.787], [9.622, 8.162, 12.523], [4.414, 1.527, 13.074], [9.833, 9.666, 18.069]]}, "structure_after_r2SCAN": {"cell_angstrom": [10.5, 10.5, 29.0], "elements": "O O Si O Si O O O O O Si Si O O O O O O O Si O O Si O O O O O Si O O O O Si O Si O Si O O Si O O O Si O O O Si O Si Si Si Si Si O O O O O O O O O Si Si Si Si O Si O Si Hf O O O Hf Hf O O O O O O Hf Hf O O O O O O O O O O O O O O O Hf Hf O O Hf Hf O O Hf Hf O O O Hf O O Hf Hf Hf O Hf O O O O O Hf O O Hf Hf O Hf O O O O Hf Hf O O Hf Hf Ca O Ca Ca Ca O O O Ca Ca Ca Ca O O O O", "tags": "0001001101111000001110110011010100000101011001001011111111001111100000001122122121212221211112212222221121111222212211221121211222112111121211121111111111111111", "positions_angstrom": [[3.497, 2.172, 6.507], [4.709, 10.22, 8.834], [0.591, 2.062, 8.869], [7.5, 2.594, 9.534], [2.102, 1.363, 6.517], [1.678, 7.81, 5.409], [0.603, 1.848, 10.494], [3.504, 3.494, 11.39], [9.574, 1.588, 8.525], [8.723, 0.622, 10.787], [7.068, 4.063, 9.9], [10.334, 6.396, 12.502], [6.016, 4.113, 11.107], [1.025, 2.388, 5.852], [9.637, 4.157, 6.6], [4.038, 8.484, 6.061], [7.383, 0.137, 8.476], [5.687, 0.768, 6.667], [5.0, 8.33, 10.803], [4.562, 4.678, 11.665], [10.377, 6.448, 10.741], [10.448, 8.305, 9.142], [4.634, 1.006, 9.831], [8.343, 4.922, 10.402], [1.365, 6.654, 7.79], [8.922, 6.267, 8.22], [8.378, 7.776, 10.324], [2.397, 7.864, 10.081], [2.509, 8.99, 6.167], [0.324, 9.727, 11.065], [2.26, 10.498, 5.642], [3.276, 1.047, 10.741], [4.19, 7.248, 8.438], [8.236, 1.189, 9.344], [9.948, 6.637, 5.874], [6.011, 10.142, 7.808], [7.526, 5.428, 6.18], [3.975, 7.347, 10.039], [5.747, 3.474, 6.582], [3.909, 7.979, 13.099], [4.978, 2.168, 7.121], [1.321, 6.535, 13.034], [9.038, 5.604, 12.912], [4.911, 2.234, 8.764], [9.001, 5.64, 6.729], [6.547, 7.331, 12.782], [5.216, 6.1, 6.542], [1.629, 1.094, 8.065], [1.048, 1.289, 13.986], [0.963, 3.523, 8.229], [5.327, 8.332, 12.44], [8.934, 6.306, 9.828], [5.919, 0.919, 12.545], [3.259, 2.058, 12.067], [9.901, 8.345, 10.725], [4.082, 5.888, 10.711], [4.816, 4.902, 13.216], [1.932, 2.186, 12.94], [6.573, 4.87, 8.635], [2.074, 9.091, 7.72], [5.9, 9.823, 12.869], [5.849, 1.019, 10.897], [10.27, 0.933, 12.945], [1.925, -0.036, 14.331], [10.247, 0.732, 11.349], [6.244, 4.941, 7.028], [4.938, 7.596, 7.07], [1.471, 7.997, 8.715], [6.199, 8.6, 7.342], [1.042, 6.544, 6.191], [1.518, 5.007, 5.907], [0.704, 3.779, 6.626], [9.726, 0.782, 18.68], [5.605, 2.476, 18.606], [6.504, 6.368, 21.463], [10.004, 3.845, 21.273], [6.688, 4.046, 19.202], [8.254, 5.252, 21.755], [8.25, 9.132, 23.209], [10.016, 4.714, 17.182], [6.504, 3.843, 21.272], [6.536, 9.11, 17.638], [3.004, 6.367, 21.465], [2.808, 0.047, 17.553], [4.754, 5.253, 21.755], [1.252, 0.005, 21.741], [8.257, 6.693, 23.275], [0.558, 2.412, 18.303], [10.003, 1.124, 21.455], [5.387, 0.943, 16.516], [8.099, 0.088, 19.626], [0.297, 2.068, 15.177], [7.829, 3.947, 15.248], [4.751, 9.133, 23.213], [4.754, 6.692, 23.278], [1.188, 5.221, 19.587], [6.501, 9.096, 21.26], [4.752, 3.879, 23.224], [10.004, 6.37, 21.453], [4.752, 1.437, 23.27], [10.004, 9.099, 21.258], [6.505, 7.842, 22.846], [5.248, 7.62, 16.898], [4.633, 0.018, 19.52], [3.004, 9.093, 21.259], [8.238, 5.516, 16.407], [9.992, 4.044, 19.116], [4.174, 8.788, 15.807], [8.436, 2.716, 18.977], [1.253, 5.253, 21.754], [10.004, 7.84, 22.84], [1.254, 3.879, 23.226], [1.253, 1.436, 23.272], [4.811, 5.092, 19.614], [3.004, 7.842, 22.846], [3.003, 1.12, 21.454], [8.913, 7.205, 17.624], [3.18, 5.809, 18.658], [10.004, 2.586, 22.853], [6.503, 2.586, 22.852], [6.952, 7.165, 15.639], [8.125, 7.75, 13.995], [8.252, 3.879, 23.228], [2.885, 3.893, 17.878], [3.002, 3.843, 21.27], [4.297, 7.708, 18.682], [1.68, 5.041, 15.566], [4.752, 0.004, 21.74], [1.249, 6.692, 23.276], [6.503, 1.12, 21.457], [6.34, 0.557, 18.406], [1.444, 3.37, 16.473], [8.253, 1.437, 23.274], [2.901, 9.219, 19.063], [6.601, 5.028, 17.468], [8.231, 0.672, 17.16], [1.275, -0.02, 19.665], [1.252, 9.132, 23.212], [3.64, 0.29, 15.853], [8.253, 0.006, 21.74], [8.398, 9.49, 14.855], [9.448, 6.841, 15.117], [8.379, 9.011, 16.835], [3.003, 2.586, 22.85], [7.207, 4.272, 13.203], [2.982, 2.266, 15.735], [10.136, 7.717, 19.431], [3.272, 6.078, 14.382], [1.908, 8.764, 12.726], [8.382, 5.222, 19.655], [4.035, 5.987, 16.717], [7.054, 1.817, 13.191], [2.975, 2.025, 19.257], [8.373, 1.613, 15.078], [4.851, 3.449, 16.599], [0.618, 6.757, 16.563], [1.788, 7.566, 18.472], [9.811, 8.049, 12.446], [4.438, 1.495, 13.042], [10.081, 9.534, 17.776]]}, "run_times": ["melt and quench of 2 cells with the learned potential PET-MAD, 64 runs (160 atoms): 2,224 to 5,007 s each on 4 vCPUs (AMD EPYC, Intel Xeon).", "r²SCAN relaxation, 128 runs (160 atoms): 94 to 841 s each on 16 vCPUs (AMD EPYC, Intel Xeon).", "HSE06 single point, 4 runs (160 atoms): 440 to 697 s each on 16 vCPUs (AMD EPYC, Intel Xeon)."]}